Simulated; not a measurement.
{"formula": "Ca2AcUO6", "space_group": "R3", "property": "band gap", "method": {"name": "HSE06, without phonons or spin–orbit coupling", "program": "dft", "known_error": "We have no test on such magnets, and in our tests on four magnetic dioxides of actinides HSE06 missed the measured gap by 0.3 eV on average."}, "notes": ["The least direct gap is taken within one spin.", "Spin–orbit coupling, which is left out, splits a partly filled f shell, and may change this gap markedly.", "Coordinates of k are in the reciprocal axes of the conventional cell.", "The remaining notes are on the crystal's structure and ground state.", "The ground state's moments on uranium are the spins alone, without the orbital moments that spin–orbit coupling brings. The real moments on uranium, and their order, may be quite different, or they may vanish.", "r²SCAN+U can choose the wrong magnetic order, or give one to a crystal that really has none."], "caution": "The crystal's structure or ground state is in some doubt; see the notes after the results.", "values": {"band_gap_eV": 3.99, "gap_type": "indirect, but nearly direct", "valence_top_at": "zone-boundary point k = (0.5, 0, 0.5)", "conduction_bottom_at": "Γ", "least_direct_gap_eV": 4.01, "least_direct_gap_at": "Γ", "band_gap_with_spin_orbit_eV": null, "sizes_of_the_largest_moments_within_atomic_spheres_μB": {"U": 0.89}}, "structure": {"cell": {"a": 5.98, "c": 15.482}, "sites": [["Ca", "3a", 0, 0, 0], ["Ca", "3a", 0, 0, 0.4908], ["Ac", "3a", 0, 0, 0.2191], ["U", "3a", 0, 0, 0.7041], ["O", "9b", 0.016, 0.7359, 0.6116], ["O", "9b", 0.0335, 0.3403, 0.7685]], "relaxed_in": "r²SCAN+U (U = 1 eV on uranium)", "starting_structure": "a calculated one from the Alexandria database"}, "ground_state": {"method": "r²SCAN+U", "program": "dft", "energy_above_hull_meV_per_atom": 43, "band_gap_eV": 2.69, "band_gap_with_spin_orbit_eV": 2.39, "magnetic_order": "ferromagnetic", "kind_of_order_is_decided_in_this_method": false}, "notes_on_the_results": {"notes": ["Both edges belong to the majority spin.", "HSE06 with spin–orbit coupling isn't set up here for magnets. The change that the coupling makes in r²SCAN+U would leave a gap of 3.69 eV, but what it does to this partly filled shell there needn't hold in HSE06.", "The remaining notes are on the crystal's structure and ground state.", "The magnetic order is undecided, since the lowest states are too close to rank with confidence."]}, "run_times": {"this_property": ["HSE06 single point with band energies, 2 runs (10 atoms, 50 k-points, bands at 4 k-points, spin-polarised): 2.0 to 2.6 min each on 16 vCPUs (Intel Xeon).", "PBEsol+U single point, 2 runs (10 atoms, 16 k-points, spin-polarised): 11 to 13 s each on 4 vCPUs (Intel Xeon).", "PBEsol+U search for the lowest filling of the orbitals (10 atoms, 16 k-points, spin-polarised, light settings): 16 s on 4 vCPUs (Intel Xeon).", "Together these used 77 vCPU-minutes."]}}